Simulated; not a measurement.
{"formula": "TaPd8", "space_group": "I4/mmm", "property": "orbital make-up of the electronic states", "method": {"name": "r²SCAN, with Löwdin's projections of the states", "program": "our DFT code", "known_error": "In our tests on 61 crystals, our DFT code and VASP agreed within 0.05 eV on a centre and 1 point on a share nine times in ten, but another choice of orbitals often changes a share by 10 to 60% of itself, and typically moves a centre by 0.1 eV, or by 0.3 for an early metal's d and 0.7 for a metal's p."}, "notes": ["Our DFT code projects the states on free atoms' orbitals, made orthogonal by Löwdin's method, and our own script averages over energy, so counts and shares are approximate.", "A shell's centre is the mean energy of the middle 80% of its filled states, over all its element's atoms, and its marks are the means around their 10% and 90% points. Its count includes its share of the bonds, so a formally empty shell has one too.", "Energies are from the Fermi level, and states are counted down to −12 eV, or −17 for Ta 5d. A shell may have gaps between its marks, so its centre is a mean and needn't be a level. Weight in a distant band can pull a mark far out, and the centre too.", "Densities of states are of both spins, and are converged to about 5%, except beside narrow peaks and in dips. Those at the Fermi level are averaged over about 0.1 eV, so beside a steep edge they take in its tail.", "The rest of the states lies in shells that aren't named, such as most elements' outer s, or in no orbital, as between the atoms. Most metals' empty p shells aren't projected on, so their neighbours' counts and shares take in part of that weight.", "These states are calculated without spin–orbit coupling, which would split Ta 5d."], "values": {"filled_shells": {"Ta 5d": {"electrons_per_atom": 3.5, "centre_eV": -3.47, "lower_mark_eV": -5.3, "upper_mark_eV": -1.1}, "Pd 4d": {"electrons_per_atom": 9.3, "centre_eV": -2.84, "lower_mark_eV": -4.9, "upper_mark_eV": -0.8}}, "states_at_the_fermi_level_per_eV_per_atom": 0.62, "mean_states_per_eV_per_atom_in_ranges_from_the_fermi_level": {"−1.5 to 0 eV": 1.38, "−0.3 to 0 eV": 1.02, "0 to 0.3 eV": 0.45, "0 to 1.5 eV": 0.43}, "shares_at_the_fermi_level_percent": {"Pd 4d": 80, "Ta 5d": 6, "the rest": 14}, "states_at_the_fermi_level_per_eV_per_atom_of_its_element": {"Ta 5d": 0.32, "Pd 4d": 0.56}}, "structure": {"cell": {"a": 8.293, "c": 3.933}, "sites": [["Ta", "2a", 0, 0, 0], ["Pd", "8h", 0.3366, 0.3366, 0], ["Pd", "8i", 0.329, 0, 0]], "relaxed_in": "r²SCAN", "starting_structure": "a calculated one from the Open Quantum Materials Database"}, "ground_state": {"method": "r²SCAN", "program": "our DFT code", "energy_above_hull_meV_per_atom": 0, "magnetic_order": "none"}, "notes_on_the_results": {"notes": ["Within 1.5 eV of the Fermi level the density of states, per eV and atom and averaged over about 0.1 eV, is highest (2.00) at −1.20 eV. Within 1.5 eV of the Fermi level it is lowest (0.24) at +1.05 eV."]}, "run_times": {"this_property": ["Our DFT code, r²SCAN single point with density of states (9 atoms, 10×10×10 k-mesh, 19×19×19 k-mesh for the density of states): 37 s on 16 vCPUs (AMD EPYC)."]}}